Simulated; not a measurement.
{"formula": "KAgBeBr4", "space_group": "P2_1/m", "property": "band gap", "method": {"name": "HSE06, without phonons or spin–orbit coupling, but for the values that name the coupling", "program": "dft"}, "notes": ["Coordinates of k are in the reciprocal axes of the conventional cell."], "values": {"band_gap_eV": 4.41, "gap_type": "indirect", "valence_top_at": "zone-boundary point k = (0.5, 0, −0.5)", "conduction_bottom_at": "Γ", "least_direct_gap_eV": 4.47, "least_direct_gap_at": "Γ", "band_gap_with_spin_orbit_eV": 4.38}, "structure": {"cell": {"a": 6.481, "b": 7.138, "c": 8.536, "beta": 107.21}, "sites": [["K", "2e", 0.2444, 0.25, 0.4327], ["Ag", "2e", 0.2807, 0.25, 0.9507], ["Be", "2e", 0.7078, 0.25, 0.8139], ["Br", "2e", 0.8824, 0.25, 0.6307], ["Br", "2e", 0.9289, 0.25, 0.0608], ["Br", "4f", 0.4893, 0.0069, 0.7751]], "relaxed_in": "r²SCAN+rVV10", "starting_structure": "a calculated one from the Alexandria database"}, "ground_state": {"method": "r²SCAN+rVV10", "program": "dft", "energy_above_hull_meV_per_atom": 21, "band_gap_eV": 3.63, "magnetic_order": "none"}, "notes_on_the_results": {"notes": ["The gap with spin–orbit coupling is HSE06's, less the 0.03 eV that the coupling takes from the gap in r²SCAN on this structure."], "on_the_method": {"known_error": "In our tests on ten ionic halides to which it gave 4 to 6 eV, HSE06 was 1.1 to 2.6 eV narrower than the measured band gap."}}, "run_times": {"this_property": ["HSE06 single point with band energies (14 atoms, 18 k-points, bands at 7 k-points): 20 s on 16 vCPUs (Intel Xeon).", "r²SCAN single point (14 atoms, 24 k-points): 10 s on 4 vCPUs (Intel Xeon).", "r²SCAN single point (14 atoms, 120 k-points): 13 s on 16 vCPUs (Intel Xeon).", "r²SCAN single point with band energies (14 atoms, 24 k-points, bands at 84 k-points): 14 s on 16 vCPUs (Intel Xeon).", "r²SCAN single point with band energies (14 atoms, 24 k-points, bands at 35 k-points): 21 s on 4 vCPUs (Intel Xeon).", "r²SCAN+SOC single point with band energies (14 atoms, 24 k-points, with a search for the band edges over many further k-points): 24 s on 16 vCPUs (Intel Xeon).", "Together these used 21 vCPU-minutes.", "Of these, the runs added for a study of the band edges with spin–orbit coupling (methods run: r²SCAN, r²SCAN+SOC) used 16 vCPU-minutes.", "A calculation may also rest on runs that weren't added for it."]}}